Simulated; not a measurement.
{"subject": "cubic SrTiO₃ with Hf on 12.5% of the Ti sites (2.1×10²¹ cm⁻³)", "series": ["Dopants on 12.5% of the Ti sites of cubic SrTiO₃ (2.1×10²¹ cm⁻³)", "Hf on Ti in cubic SrTiO₃"], "host": {"name": "cubic SrTiO₃", "space_group": "Pm-3m", "conventional_vectors_ang": {"a": [3.907, 0.0, 0.0], "b": [0.0, 3.907, 0.0], "c": [0.0, 0.0, 3.907]}, "about": "Its lattice was relaxed beforehand in our DFT code, with r²SCAN. It's kept cubic, as at room temperature, though its octahedra would turn at 0 K.", "conduction_edge_at": "Γ", "valence_edge_at": "R"}, "cell": {"about": "One neutral dopant in a periodic cell with the undoped lattice, so the dopants form an ordered array, all of them substitutional, with no pairs, clusters or compensating defects. It doesn't show whether so much can be dissolved, or how much of it would be active in a real sample. In particular, one neutral dopant can't form a negative DX centre by taking another's electron.", "formula": "Sr8Ti7O24Hf", "nearest_dopants_apart_ang": 7.8, "vectors_ang": [[7.813, 0.0, 0.0], [0.0, 7.813, 0.0], [0.0, 0.0, 7.813]]}, "structure": {"method": "r²SCAN in VASP 6.6.1 (our patched build), on a k-mesh of 4×4×4, shifted off Γ, with our own optimiser. PBEsol first relaxed 6 starts with no symmetry in a cell of 80 atoms: the dopant on its site, with its neighbours moved out or in, with a bond broken in either of two ways, and shaken. r²SCAN then relaxed the lowest few there, each with the symmetry that it nearly had, and the best once more with no symmetry and a bond stretched. The lowest, and up to three others that might be lower at this concentration, were then relaxed in this cell. A form with less symmetry is taken only if it's lower by about 0.03 eV. In r²SCAN, a dopant whose valence differs from the replaced atom's began with a moment, and unless one is given lost it, or was lower without it. A hybrid's own relaxation, which wasn't run, might trap a carrier that this leaves free.", "site": "Ti site, beside 6 O", "point_group": "m-3m", "keeps_the_site's_symmetry": true, "dopant's_move_ang": 0.0, "bonds_ang": ["O 2.011", "O 2.011", "O 2.011", "O 2.011", "O 2.011", "O 2.011"], "the_replaced_atom's_bonds_ang": ["O 1.953", "O 1.953", "O 1.953", "O 1.953", "O 1.953", "O 1.953"], "atoms_near_the_dopant_ang": ["Hf 0.000 0.000 0.000", "O -2.010 0.000 0.000", "O 0.000 -2.010 0.000", "O 0.000 0.000 -2.010", "O 0.000 0.000 2.011", "O 0.000 2.011 0.000", "O 2.011 0.000 0.000", "Sr -1.975 -1.975 -1.975", "Sr -1.975 -1.975 1.975", "Sr -1.975 1.975 -1.975", "Sr -1.975 1.975 1.975", "Sr 1.975 -1.975 -1.975", "Sr 1.975 -1.975 1.975", "Sr 1.975 1.975 -1.975", "Sr 1.975 1.975 1.975"], "notes": ["Some starts went lower by distorting the host throughout the cell, and those forms weren't taken."]}, "lattice_strain": {"method": "r²SCAN in VASP 6.6.1 (our patched build): the doped cell's stress, less the undoped cell's and corrected for the plane waves' cutoff and the forces left on its atoms, over the host's stiffness. This is the strain that would free the cell, to first order, averaged over the dopant's orientations. It includes the free carriers' own effect. The bands below are at the undoped lattice, and the gap's further change is the undoped host's under this strain, in r²SCAN.", "known_error": "Against measured lattices, for 17 dopants in Si, Ge, diamond, GaAs, GaSb and two oxides, the median error in the strain over the dopants' density was 0.25 Å³, or 9%, with every sign right, which passed our check. In those oxides, Nb's in SrTiO₃ was 1% too large, and Sn's in In₂O₃ 37% too small. It has no layered host.", "mean_linear_strain_percent": 0.668, "linear_strain_over_the_dopants'_density_ang3": 3.19, "gap's_further_change_eV": -0.045}, "bands": {"method": "Each method is a self-consistent run in VASP 6.6.1 (our patched build) on the structure above, with a Gaussian smearing of 0.08 eV and no spin–orbit coupling. Our own script unfolds its orbitals by projecting them on the host's Bloch states. A doped cell's band edge is where most of the weight of the host's edge state has gone, so the dopant's own states may lie in the gap beyond it. Where the dopant splits degenerate states, an edge or valley is the mean of those that fold onto one k-point of the cell. Changes are from the same cell with no dopant, and an edge's own shift is against the mean potential at the cores of the host's atoms beyond the dopant's neighbours. A share on an atom is that of the weight within all the atoms' spheres. Carriers count as free where over half of their orbital (or 35%, if that gives a whole number of them) lies on the host's few states nearest the edge, or nearly all on its nearest dozen, and the edge itself holds some. Two filled orbitals that share one such state evenly count as one. The plane waves reach 430 eV, with the PAW files Hf_pv, O_GW, Sr_sv and Ti_sv. The array folds host states near the conduction edge onto each other, and the dopant's self-consistent potential mixes them. The scattering potential is the root-mean-square matrix element between those that first become nearly level, about 0.09 eV from the edge and 0.80 Å⁻¹ apart, times the cell's volume. Where a second band is nearly level at the same wavevector, the mean includes the element with it too, which may be zero by symmetry. In the Born approximation the rate of scattering between them goes as its square. It isn't a mobility, and says nothing of scattering between other states. It's left out where the dopant mixes them strongly with further levels.", "known_error": "For 11 isovalent dopants in tetrahedral hosts and In₂O₃, HSE06's change of gap, with the lattice free, always had the measured sign, and a median error of 0.02 eV, or 18% (15 to 34% in the meta-GGAs). It missed our check on the differences between one host's dopants. In our tests on F in ZnO and Al in Si, a cutoff of 620 eV with finer grids moved the meta-GGAs' change of gap, Fermi level and mass by at most 1%. For Al in 54 atoms of Si, a finer k-mesh moved HSE06's by 3%, 1% and under 1%. The array's shape matters. For 147 dopants in two shapes of cell, scaled to one concentration, r²SCAN's change of gap differed by a median of 0.012 eV (28% of it), and for one in ten by over 0.04 eV, or more than its own size.", "HSE06, a screened hybrid": {"k_mesh": "3×3×3, through Γ", "spin": "It was run without spin.", "outcome": "It gives no free carriers.", "undoped_gap_eV": 3.307, "gap_change_eV": 0.117, "conduction_edge": {"shift_eV": 0.065, "weight_kept_percent": 74, "on_the_dopant_percent": 0.7, "split_between": [{"shift_eV": 0.065, "weight_percent": 74}, {"shift_eV": 0.478, "weight_percent": 23}]}, "valence_edge": {"shift_eV": -0.052, "weight_kept_percent": 100, "on_the_dopant_percent": 0.0}, "gap_between_the_cell's_filled_and_empty_bands_at_the_k_points_run_eV": 3.423, "conduction_band_at_the_level_that_one_electron_for_each_dopant_would_reach": {"slope_over_the_undoped_band's": 0.99, "at_each_pair_of_k_points": [1.01, 0.97], "with_only_the_seven_nearest_put_down_to_the_array": 0.99, "with_the_array's_own_slowing": 0.99, "weight_kept_percent": 94, "on_the_dopant_percent": 3.9, "mostly_in_its_shell": "d", "on_the_replaced_atom_when_undoped_percent": 12.0}, "scattering_potential_for_electrons_eV_ang3": 85.0}, "r²SCAN, a meta-GGA": {"k_mesh": "6×6×6, shifted off Γ", "spin": "It was run without spin.", "outcome": "It gives no free carriers.", "undoped_gap_eV": 2.279, "gap_change_eV": 0.102, "conduction_edge": {"shift_eV": 0.053, "weight_kept_percent": 72, "on_the_dopant_percent": 0.5, "split_between": [{"shift_eV": 0.053, "weight_percent": 72}, {"shift_eV": 0.444, "weight_percent": 25}]}, "valence_edge": {"shift_eV": -0.049, "weight_kept_percent": 100, "on_the_dopant_percent": 0.0}, "gap_between_the_cell's_filled_and_empty_bands_at_the_k_points_run_eV": 2.38, "conduction_band_at_the_level_that_one_electron_for_each_dopant_would_reach": {"slope_over_the_undoped_band's": 0.98, "at_each_pair_of_k_points": [0.99, 0.97], "with_only_the_seven_nearest_put_down_to_the_array": 0.98, "with_the_array's_own_slowing": 0.98, "weight_kept_percent": 94, "on_the_dopant_percent": 3.5, "mostly_in_its_shell": "d", "on_the_replaced_atom_when_undoped_percent": 12.0}, "scattering_potential_for_electrons_eV_ang3": 82.0}, "TASK, a meta-GGA made for band gaps": {"k_mesh": "6×6×6, shifted off Γ", "spin": "It was run without spin.", "outcome": "It gives no free carriers.", "undoped_gap_eV": 2.708, "gap_change_eV": 0.105, "conduction_edge": {"shift_eV": 0.06, "weight_kept_percent": 68, "on_the_dopant_percent": 0.3, "split_between": [{"shift_eV": 0.06, "weight_percent": 68}, {"shift_eV": 0.457, "weight_percent": 28}]}, "valence_edge": {"shift_eV": -0.045, "weight_kept_percent": 99, "on_the_dopant_percent": 0.0}, "gap_between_the_cell's_filled_and_empty_bands_at_the_k_points_run_eV": 2.808, "conduction_band_at_the_level_that_one_electron_for_each_dopant_would_reach": {"slope_over_the_undoped_band's": 0.95, "at_each_pair_of_k_points": [0.95, 0.94], "with_only_the_seven_nearest_put_down_to_the_array": 0.95, "with_the_array's_own_slowing": 0.95, "weight_kept_percent": 95, "on_the_dopant_percent": 3.0, "mostly_in_its_shell": "d", "on_the_replaced_atom_when_undoped_percent": 12.0}, "scattering_potential_for_electrons_eV_ang3": 87.0}, "LAK, a meta-GGA made for gaps and bonding": {"k_mesh": "6×6×6, shifted off Γ", "spin": "It was run without spin.", "outcome": "It gives no free carriers.", "undoped_gap_eV": 2.488, "gap_change_eV": 0.104, "conduction_edge": {"shift_eV": 0.054, "weight_kept_percent": 71, "on_the_dopant_percent": 0.4, "split_between": [{"shift_eV": 0.054, "weight_percent": 71}, {"shift_eV": 0.458, "weight_percent": 25}]}, "valence_edge": {"shift_eV": -0.051, "weight_kept_percent": 100, "on_the_dopant_percent": 0.0}, "gap_between_the_cell's_filled_and_empty_bands_at_the_k_points_run_eV": 2.59, "conduction_band_at_the_level_that_one_electron_for_each_dopant_would_reach": {"slope_over_the_undoped_band's": 0.97, "at_each_pair_of_k_points": [0.97, 0.96], "with_only_the_seven_nearest_put_down_to_the_array": 0.97, "with_the_array's_own_slowing": 0.97, "weight_kept_percent": 95, "on_the_dopant_percent": 3.3, "mostly_in_its_shell": "d", "on_the_replaced_atom_when_undoped_percent": 12.0}, "scattering_potential_for_electrons_eV_ang3": 86.0}, "agreement": "The methods agree on the number of free carriers. At the undoped lattice the gap widens in HSE06, r²SCAN, TASK and LAK."}, "repeat_in_a_second_code": {"method": "This case was drawn to be run in PBEsol in both VASP and Quantum ESPRESSO 7.5 (PseudoDojo's norm-conserving potentials, at 90 Ry), on the same structure and k-points. That tests the programs and potentials, and not the functional or our unfolding, since both take VASP's weights. Nor are these strains predictions, as the atoms aren't at rest in PBEsol.", "gap_change_eV": {"VASP": 0.097, "Quantum ESPRESSO": 0.099, "difference_percent": 2}, "conduction_band's_slope_over_the_undoped_one's": {"VASP": 1.036, "Quantum ESPRESSO": 1.041, "difference_percent": 0}, "scattering_potential_for_electrons_eV_ang3": {"VASP": 77, "Quantum ESPRESSO": 78, "difference_percent": 1}, "linear_strain_over_the_dopants'_density_ang3": {"VASP": 3.13, "Quantum ESPRESSO": 3.17, "difference_percent": 1}}, "run_times": ["PBEsol bands of the doped cell in Quantum ESPRESSO (40 atoms): 215 s on 32 vCPUs (AMD EPYC).", "PBEsol bands of the undoped cell in Quantum ESPRESSO (40 atoms): 197 s on 32 vCPUs (AMD EPYC)."]}